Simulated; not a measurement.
{"formula": "Na3Mn2NpSe6", "space_group": "C2/m", "property": "electric field gradients and quadrupole couplings", "method": {"name": "r²SCAN", "program": "dft", "known_error": "In our tests on 74 crystals, none a known magnet or with a U, 83 quadrupole couplings lay typically 10% from the measured ones, but small ones can be far off, and in four salts with nearly degenerate d orbitals Fe's Mössbauer splittings were mostly 1.6 to 3 times too large."}, "notes": ["The gradients are for atoms at rest. Vzz is the tensor's principal value of largest size. A coupling is the size of eQVzz/h, for the isotope's tabulated quadrupole moment Q (Stone, IAEA, INDC(NDS)-0833, 2021). A site's number counts its element's sites in the structure's order.", "Spin–orbit coupling is left out, which can move the gradients at and beside Np. In our tests it moved some heavy elements' by next to nothing, and Bi's in Bi₂Se₃ by over half.", "The gradients are those of the magnetic state, whose order, uneven filling of the orbitals or slight distortion can give a site a gradient or an asymmetry that the structure's symmetry forbids. Where it makes a site's atoms differ, the largest is given. An NQR line leaves out the hyperfine field of that order, which would split it.", "The remaining notes are on the crystal's structure and ground state.", "A partly filled 5f shell has several states in r²SCAN, and a calculation can end in one that is up to 0.1 eV per atom above the lowest, with another gap and another ranking of the magnetic orders.", "The ground state's moments on neptunium are the spins alone, without the orbital moments that spin–orbit coupling brings. The real moments on neptunium, and their order, may be quite different, or they may vanish.", "r²SCAN puts the filled 5f levels of neptunium too high and the empty ones too low, which can close a gap.", "Without a U, r²SCAN can turn an insulating sulfide or selenide with moments into a metal, as r²SCAN did GaV₄S₈ in our tests, though most such metals had no gap in HSE06 either.", "r²SCAN can give a metal moments that are too large, or that the real one lacks, and can choose the wrong order."], "caution": "Some of these results are doubtful; see the notes after them.", "structure": {"cell": {"a": 6.932, "b": 11.631, "c": 7.339, "beta": 108.73}, "sites": [["Na", "2a", 0, 0, 0], ["Na", "4g", 0, 0.3377, 0], ["Mn", "4h", 0, 0.1693, 0.5], ["Np", "2d", 0, 0.5, 0.5], ["Se", "4i", 0.2185, 0, 0.7121], ["Se", "8j", 0.2395, 0.3244, 0.723]], "relaxed_in": "r²SCAN", "starting_structure": "a calculated one from the Alexandria database"}, "values": {"sites": {"Na1": {"Vzz_1e21_V_per_m2": -0.37, "asymmetry": 0.51, "Vzz_axis": "at 24° to its shortest bond (to Se)", "isotope": "23Na", "quadrupole_coupling_size_MHz": 0.929, "highest_NQR_line_MHz": 0.484}, "Na2": {"Vzz_1e21_V_per_m2": -0.31, "asymmetry": 0.43, "Vzz_axis": "at 48° to its shortest bond (to Se)", "isotope": "23Na", "quadrupole_coupling_size_MHz": 0.784, "highest_NQR_line_MHz": 0.404}, "Mn": {"Vzz_1e21_V_per_m2": 0.63, "asymmetry": 0.12, "isotope": "55Mn", "quadrupole_coupling_size_MHz": 5.0, "highest_NQR_line_MHz": 1.5}, "Np": {"Vzz_1e21_V_per_m2": null}, "Se1": {"Vzz_1e21_V_per_m2": 12.7, "asymmetry": 0.38}, "Se2": {"Vzz_1e21_V_per_m2": 9.78, "asymmetry": 0.72}}}, "ground_state": {"method": "r²SCAN", "program": "dft", "energy_above_hull_meV_per_atom": 6, "magnetic_order": "antiferromagnetic"}, "notes_on_the_results": {"notes": ["In 10²¹ V/m², Vzz comes out as +6.58 (asymmetry 0.96) at Np. That isn't given as a value, since the f shell may be partly filled, and this calculation can't be relied on for which of its orbitals are filled.", "At Mn, Se1 and Se2, a coarser mesh of k-points may change the gradient by up to a quarter, or by 0.04 × 10²¹ V/m² where it is small.", "Where the asymmetry is near 1, Vzz's sign and axis say little."]}, "run_times": {"this_property": ["r²SCAN single point with electric field gradients, 2 runs (24 atoms, spin-polarised): 3.8 min (168 k-points) and 10 min (384 k-points) on 16 vCPUs (Intel Xeon)."]}}